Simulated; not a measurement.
{"formula": "V3Co5", "space_group": "Cmmm", "property": "orbital make-up of the electronic states", "method": {"name": "r²SCAN, with Löwdin's projections of the states", "program": "our DFT code", "known_error": "In our tests on 61 crystals, our DFT code and VASP agreed within 0.05 eV on a centre and 1 point on a share nine times in ten, but another choice of orbitals often changes a share by 10 to 60% of itself, and typically moves a centre by 0.1 eV, or by 0.3 for an early metal's d and 0.7 for a metal's p."}, "notes": ["Our DFT code projects the states on free atoms' orbitals, made orthogonal by Löwdin's method, and our own script averages over energy, so counts and shares are approximate.", "A shell's centre is the mean energy of the middle 80% of its filled states, over all its element's atoms, and its marks are the means around their 10% and 90% points. Its count includes its share of the bonds, so a formally empty shell has one too.", "Energies are from the Fermi level, and states are counted down to −12 eV, or −17 for V 3d. A shell may have gaps between its marks, so its centre is a mean and needn't be a level. Weight in a distant band can pull a mark far out, and the centre too.", "Densities of states are of both spins, and are converged to about 5%, except beside narrow peaks and in dips. Those at the Fermi level are averaged over about 0.1 eV, so beside a steep edge they take in its tail.", "The rest of the states lies in shells that aren't named, such as most elements' outer s, or in no orbital, as between the atoms. Most metals' empty p shells aren't projected on, so their neighbours' counts and shares take in part of that weight.", "The remaining notes are on the crystal's structure and ground state.", "r²SCAN puts the magnetic metals Cr, Fe and Co too low in energy beside many of their compounds, so one that has been made can seem unstable, most of all where that element is among its competing phases.", "r²SCAN can give a metal moments that are too large, or that the real one lacks, and can choose the wrong order."], "caution": "The crystal's structure or ground state is in some doubt; see the notes after the results.", "structure": {"cell": {"a": 6.183, "b": 7.501, "c": 3.955}, "sites": [["V", "2a", 0, 0, 0], ["V", "4j", 0, 0.2885, 0.5], ["Co", "2b", 0.5, 0, 0], ["Co", "4e", 0.25, 0.25, 0], ["Co", "4h", 0.2091, 0, 0.5]], "relaxed_in": "r²SCAN", "starting_structure": "a calculated one from the Alexandria database"}, "values": {"filled_shells": {"V 3d": {"electrons_per_atom": 4.0, "centre_eV": -2.5, "lower_mark_eV": -4.6, "upper_mark_eV": -0.5}, "Co 3d": {"electrons_per_atom": 7.8, "centre_eV": -2.63, "lower_mark_eV": -4.4, "upper_mark_eV": -1.0}}, "states_at_the_fermi_level_per_eV_per_atom": 0.67, "mean_states_per_eV_per_atom_in_ranges_from_the_fermi_level": {"−1.5 to 0 eV": 1.02, "−0.3 to 0 eV": 0.69, "0 to 0.3 eV": 0.72, "0 to 1.5 eV": 1.43}, "shares_at_the_fermi_level_percent": {"V 3d": 52, "Co 3d": 38, "the rest": 10}, "states_at_the_fermi_level_per_eV_per_atom_of_its_element": {"V 3d": 0.93, "Co 3d": 0.4}}, "ground_state": {"method": "r²SCAN", "program": "our DFT code", "energy_above_hull_meV_per_atom": 70, "magnetic_order": "ferromagnetic"}, "notes_on_the_results": {"notes": ["Within 1.5 eV of the Fermi level the density of states, per eV and atom and averaged over about 0.1 eV, is highest (1.94) at +1.40 eV. Within 1.5 eV of the Fermi level it is lowest (0.67) at −0.05 eV.", "The remaining notes are on the crystal's structure and ground state.", "Learned potentials relaxed some other structures of this formula and put them higher, and DFT didn't calculate them, so one may still be lower."]}, "run_times": {"this_property": ["Our DFT code, r²SCAN single point with density of states (8 atoms, 576 k-points, 3,332-point k-mesh for the density of states, spin-polarised): 66 s on 16 vCPUs (AMD EPYC)."]}}